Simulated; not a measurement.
{"formula": "LiLaS2", "space_group": "P2_1/c", "property": "refractive index and optical absorption", "method": {"name": "r²SCAN by independent particles, moved to HSE06's gap, without excitons, local fields, phonons or spin–orbit coupling", "program": "dft", "known_error": "In our tests on 54 crystals with direct gaps over 1.2 eV, it missed the refractive index measured below the gap by 3% on average, while Abbe numbers were about a quarter too high, and absorption near the edge was often only half the measured."}, "notes": ["r²SCAN misplaces the f levels of La, so the transitions from or to them are unreliable.", "The onsets share the error of HSE06's gap. In our tests on 150 semiconductors to which it gave 1 to 4 eV, HSE06 missed the measured gap by 0.3 eV on average, and was up to about 1 eV too narrow in ionic ones.", "Coordinates of k are in the reciprocal axes of the conventional cell.", "The remaining notes are on the crystal's structure and ground state.", "The gap in r²SCAN is typically 20 to 30% too narrow, by our tests."], "structure": {"cell": {"a": 6.944, "b": 7.384, "c": 7.005, "beta": 101.81}, "sites": [["Li", "4e", 0.1737, 0.1415, 0.1848], ["La", "4e", 0.297, 0.5671, 0.1953], ["S", "4e", 0.0716, 0.6339, 0.7996], ["S", "4e", 0.4152, 0.2375, 0.986]], "relaxed_in": "r²SCAN", "starting_structure": "a calculated one from the Alexandria database"}, "values": {"refractive_index_at_long_wavelengths": 2.37, "electronic_permittivity": 5.59, "refractive_index_at_589_nm": 2.49, "refractive_index_at_589_nm_by_polarisation": {"at 31° from c": 2.47, "along b": 2.5, "at 43° from a": 2.51}, "birefringence_at_long_wavelengths": 0.037, "birefringence_at_589_nm": 0.042, "abbe_number": 14, "onset_of_direct_absorption_at_1_per_μm_eV": 3.44, "onset_above_band_gap_eV": 0.64, "onset_of_direct_absorption_at_10_per_μm_eV": 3.96, "direct_absorption_at_589_nm_per_μm": 0, "efficiency_of_an_ideal_solar_cell_0.5_μm_thick_by_direct_absorption_percent": 1.3}, "ground_state": {"method": "r²SCAN", "program": "dft", "energy_above_hull_meV_per_atom": 0, "magnetic_order": "none"}, "notes_on_the_results": {"notes": ["Every transition is moved up by 0.50 eV, which makes the least direct gap 3.27 eV, as in HSE06. The band gap in HSE06 is 2.80 eV, and without phonons nothing is absorbed between the two.", "The transition across r²SCAN's least direct gap, at the zone-boundary point k = (0.5, 0, 0), is weak: its Kane energy 2|p|²/m is 0.09 eV, as a mean over polarisations. The first transition at that point whose mean Kane energy is 1 eV or more lies 1.04 eV higher.", "Some polarisation reaches 1 per μm at 3.42 eV, and at 3.63 eV all of them do, a spread of 0.21 eV. The first polarisation lies at 10° from c and the last along b, 90° apart.", "Up to 10 eV, the mean ε₂, smoothed by 0.1 eV, has peaks of 8.3 at 4.8 eV and 10 at 7.1 eV.", "Sunlight (AM1.5G) offers 3.1 mA/cm² above the band gap of 2.80 eV, of which a film 500 nm thick on a mirror, with no reflection at its front, absorbs 0.6 by direct transitions. With only the radiative loss of a perfect absorber with that gap, a film's efficiency would be 1.3%. With so indirect a gap a real film also absorbs with a phonon's help, as silicon does, and could be far more efficient."]}, "run_times": {"this_property": ["HSE06 single point with band energies (16 atoms, 36 k-points, bands at 5 k-points): 24 s on 16 vCPUs (AMD EPYC).", "r²SCAN single point with independent-particle optics (16 atoms, 48 k-points, 167 bands, k·p interpolation between the k-points): 1.9 min on 4 vCPUs (AMD EPYC).", "r²SCAN single point with independent-particle optics (16 atoms, 48 k-points, 1 k-point for the optics, 79 empty bands): 26 s on 4 vCPUs (AMD EPYC).", "Together these used 16 vCPU-minutes."]}}